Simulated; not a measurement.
{"formula": "Ba4MgSb3O12", "space_group": "Im-3m", "property": "plasma frequency and Fermi velocity", "method": {"name": "r²SCAN", "program": "The DFT code and BoltzTraP2 26.3.1", "known_error": "In our tests on 28 metals, its plasma frequencies missed the measured ones by 13% in the median and were mostly too high, most of all in the magnets Fe and FeSn, at 1.7 and 2.6 times the measured."}, "notes": ["BoltzTraP2 interpolated the bands from 35 irreducible k-points. The sums over the Fermi surface are at 300 K, without spin–orbit coupling. The plasma frequency is Drude's, unscreened. All electrons are taken to have one mean free path λ, which isn't calculated. Correlations that make electrons heavier are left out."], "caution": "The crystal's structure or ground state is in some doubt; see the notes after the results.", "structure": {"cell": {"a": 8.264}, "sites": [["Ba", "8c", 0.25, 0.25, 0.25], ["Mg", "2a", 0, 0, 0], ["Sb", "6b", 0, 0.5, 0.5], ["O", "12d", 0.25, 0, 0.5], ["O", "12e", 0.2602, 0, 0]], "relaxed_in": "r²SCAN", "starting_structure": "a calculated one from the Alexandria database"}, "values": {"plasma_frequency_eV": 2.5, "rms_fermi_velocity_1e5_m_per_s": 6.92, "resistivity_times_mean_free_path_1e-16_ohm_m2": 54.5}, "ground_state": {"method": "r²SCAN", "program": "dft", "energy_above_hull_meV_per_atom": 41, "magnetic_order": "none"}, "notes_on_the_results": {"notes": ["On their own k-mesh, these sums have 0.070 states per eV and atom at the Fermi level.", "The remaining notes are on the crystal's structure and ground state.", "The ground state's Fermi level lies about 1.8 eV above a gap of about 1.4 eV, with 1 electron between them for every 20 atoms.", "By the formula's charges, its Sb has a partly filled s shell, so in the real crystal those ions may split into two valences and open a gap. In our tests BaBiO₃, SrBiO₃ and BiO₂ were metals with one Bi site, but had gaps in lower forms with two."]}, "run_times": {"this_property": ["r²SCAN single point with band energies (20 atoms, 6×6×6 k-mesh, bands at 20 k-points): 12 s on 4 vCPUs (AMD EPYC).", "r²SCAN single point with band energies, 2 runs (20 atoms, 6×6×6 k-mesh): 10 s (bands at 35 k-points) and 26 s (bands at 320 k-points) on 16 vCPUs (AMD EPYC).", "BoltzTraP2, band interpolation and Boltzmann transport, 2 runs (20 atoms, 1 band): 2 s (20 irreducible k-points) and 2 s (35 irreducible k-points) on 4 vCPUs (Intel Xeon).", "Together these used 11 vCPU-minutes."]}}